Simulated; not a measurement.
{"formula": "Rb2KMgF6", "space_group": "I4/m", "property": "band gap", "method": {"name": "HSE06, without phonons or spin–orbit coupling", "program": "dft", "known_error": "We have no test on such magnets, and in our tests on 44 magnetic insulators of 3d metals HSE06 missed the measured gap by 0.7 eV on average."}, "notes": ["The remaining notes are on the crystal's structure and ground state.", "r²SCAN can give a metal moments that are too large, or that the real one lacks, and can choose the wrong order."], "caution": "The crystal's structure or ground state is in some doubt; see the notes after the results.", "structure": {"cell": {"a": 6.227, "c": 9.05}, "sites": [["Rb", "4d", 0, 0.5, 0.25], ["K", "2a", 0, 0, 0], ["Mg", "2b", 0, 0, 0.5], ["F", "4e", 0, 0, 0.281], ["F", "8h", 0.2321, 0.3346, 0]], "relaxed_in": "r²SCAN", "starting_structure": "a calculated one from the Alexandria database"}, "values": {"band_gap_eV": 0.38, "gap_type": "direct", "valence_top_at": "Γ", "conduction_bottom_at": "Γ", "least_direct_gap_eV": 0.38, "sizes_of_the_largest_moments_within_atomic_spheres_μB": {"F": 0.24}}, "ground_state": {"method": "r²SCAN", "program": "dft", "energy_above_hull_meV_per_atom": 83, "band_gap_eV": 0.0, "magnetic_order": "ferromagnetic", "kind_of_order_is_decided_in_this_method": false}, "notes_on_the_results": {"notes": ["Both edges belong to the minority spin.", "The remaining notes are on the crystal's structure and ground state.", "The magnetic order is undecided, since the lowest states are too close to rank with confidence.", "The crystal's carriers and moments are those of holes in its anions' p bands. A functional without exact exchange spreads such holes too far, and so can a hybrid on the same symmetric structure. A real crystal would probably trap them, on single anions or in bonds between two, and not be a magnetic metal."]}, "run_times": {"this_property": ["HSE06 single point with band energies, 2 runs (10 atoms, 5×5×5 k-mesh, spin-polarised): 45 s (bands at 9 k-points) and 48 s (bands at 3 k-points) on 16 vCPUs (Intel Xeon)."]}}